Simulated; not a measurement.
{"formula": "VCoNi2", "space_group": "P4/mmm", "property": "plasma frequency and Fermi velocity", "method": {"name": "r²SCAN", "program": "The DFT code and BoltzTraP2 26.3.1", "known_error": "In our tests on 28 metals, its plasma frequencies missed the measured ones by 13% in the median and were mostly too high, most of all in the magnets Fe and FeSn, at 1.7 and 2.6 times the measured."}, "notes": ["BoltzTraP2 interpolated the bands from 405 irreducible k-points. The sums over the Fermi surface are at 300 K, without spin–orbit coupling. The plasma frequency is Drude's, unscreened. All electrons are taken to have one mean free path λ, which isn't calculated. Correlations that make electrons heavier are left out.", "These are the figures of the magnetic order that is given, and can change much with that order.", "The remaining notes are on the crystal's structure and ground state.", "r²SCAN puts the magnetic metals Cr, Fe and Co too low in energy beside many of their compounds, so one that has been made can seem unstable, most of all where that element is among its competing phases.", "r²SCAN can give a metal moments that are too large, or that the real one lacks, and can choose the wrong order."], "structure": {"cell": {"a": 3.478, "c": 3.596}, "sites": [["V", "1a", 0, 0, 0], ["Co", "1c", 0.5, 0.5, 0], ["Ni", "2e", 0, 0.5, 0.5]], "relaxed_in": "r²SCAN", "starting_structure": "a calculated one from the Alexandria database"}, "values": {"plasma_frequency_eV": 3.62, "rms_fermi_velocity_1e5_m_per_s": 3.01, "resistivity_times_mean_free_path_1e-16_ohm_m2": 13.8, "lowest_plasma_frequency_eV": 3.48, "highest_plasma_frequency_eV": 3.89, "resistivity_times_mean_free_path_along_best_axis_1e-16_ohm_m2": 12.7, "resistivity_times_mean_free_path_along_worst_axis_1e-16_ohm_m2": 14.4, "spin_polarisation_of_current_percent": 48}, "ground_state": {"method": "r²SCAN", "program": "dft", "energy_above_hull_meV_per_atom": 49, "magnetic_order": "ferrimagnetic", "kind_of_order_is_decided_in_this_method": false}, "notes_on_the_results": {"notes": ["The plasma frequency is 3.48 eV in the ab plane and 3.89 along c, with a root mean square of 3.62.", "The resistivity times λ is 14.4 × 10⁻¹⁶ Ω m² in the ab plane and 12.7 along c, with a harmonic mean of 13.8.", "The mean plasma frequency is 3.12 eV for the majority spin and 1.85 eV for the minority spin, which add in squares. In these sums the two spins have 0.58 and 0.02 states per eV and atom, with root-mean-square velocities of 2.64 and 7.90 × 10⁵ m/s. With one relaxation time, the current's spin polarisation is 48%, in favour of the majority spin.", "The remaining notes are on the crystal's structure and ground state.", "Another structure of this formula, one built by analogy with a form of TaCoNi₂, in space group Amm2, lies 25 meV per atom below the crystal."]}, "run_times": {"this_property": ["r²SCAN single point with band energies (4 atoms, 4,704 k-points, bands at 165 k-points, spin-polarised): 44 s on 4 vCPUs (Intel Xeon).", "r²SCAN single point with band energies, 2 runs (4 atoms, 4,704 k-points, spin-polarised): 14 s (bands at 405 k-points) and 17 s (bands at 320 k-points) on 16 vCPUs (Intel Xeon).", "BoltzTraP2, band interpolation and Boltzmann transport, 2 runs (4 atoms, 12 bands): 14 s (165 irreducible k-points) and 15 s (405 irreducible k-points) on 4 vCPUs (AMD EPYC).", "Together these used 13 vCPU-minutes."]}}